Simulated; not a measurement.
{"formula": "TiCuGa", "space_group": "Immm", "property": "electric field gradients and quadrupole couplings", "method": {"name": "r²SCAN", "program": "dft", "known_error": "In our tests on 74 crystals, none a known magnet or with a U, 83 quadrupole couplings lay typically 10% from the measured ones, but small ones can be far off, and in four salts with nearly degenerate d orbitals Fe's Mössbauer splittings were mostly 1.6 to 3 times too large."}, "notes": ["The gradients are for atoms at rest. Vzz is the tensor's principal value of largest size. A coupling is the size of eQVzz/h, for the isotope's tabulated quadrupole moment Q (Stone, IAEA, INDC(NDS)-0833, 2021).", "The gradients are those of the magnetic state, whose order, uneven filling of the orbitals or slight distortion can give a site a gradient or an asymmetry that the structure's symmetry forbids. Where it makes a site's atoms differ, the largest is given. An NQR line leaves out the hyperfine field of that order, which would split it.", "The remaining notes are on the crystal's structure and ground state.", "r²SCAN can give a metal moments that are too large, or that the real one lacks, and can choose the wrong order."], "caution": "Some of these results are doubtful; see the notes after them.", "structure": {"cell": {"a": 4.138, "b": 5.731, "c": 7.279}, "sites": [["Ti", "4g", 0, 0.2559, 0], ["Cu", "4i", 0, 0, 0.3351], ["Ga", "4j", 0.5, 0, 0.1705]], "relaxed_in": "r²SCAN", "starting_structure": "a calculated one from the Alexandria database"}, "values": {"sites": {"Ti": {"Vzz_1e21_V_per_m2": -6.0, "asymmetry": 0.15, "isotope": "49Ti", "quadrupole_coupling_size_MHz": 35.8, "highest_NQR_line_MHz": 7.66}, "Cu": {"Vzz_1e21_V_per_m2": -2.12, "asymmetry": 0.99, "isotope": "63Cu", "quadrupole_coupling_size_MHz": 11.3, "highest_NQR_line_MHz": 6.49}, "Ga": {"Vzz_1e21_V_per_m2": 7.53, "asymmetry": 0.54, "isotope": "69Ga", "quadrupole_coupling_size_MHz": 31.1, "highest_NQR_line_MHz": 16.3}}}, "ground_state": {"method": "r²SCAN", "program": "dft", "energy_above_hull_meV_per_atom": 37, "magnetic_order": "antiferromagnetic"}, "notes_on_the_results": {"notes": ["By Löwdin's projections, Cu's d orbitals hold 9.66 electrons, and dxy + dx²−y² − (dxz + dyz)/2 − dz² is +0.01, with z along the axis of Vzz. These counts move charge from anions to cations, so they compare only between sites with like neighbours, and to about 0.03 electron. A positive imbalance makes Vzz more positive, but uneven p orbitals, which aren't counted, often outweigh it.", "At Ti and Ga, a coarser mesh of k-points may change the gradient by up to a quarter, or by 0.04 × 10²¹ V/m² where it is small.", "Where the asymmetry is near 1, Vzz's sign and axis say little.", "The remaining notes are on the crystal's structure and ground state.", "The crystal lies 37 meV per atom above another structure of this formula, one built by analogy with a form of HfCuGa, in space group P6_3/mmc."]}, "run_times": {"this_property": ["r²SCAN single point with electric field gradients, 2 runs (12 atoms, spin-polarised): 37 s (576 k-points) and 2.2 min (1,152 k-points) on 16 vCPUs (Intel Xeon).", "r²SCAN single point (12 atoms, 576 k-points, spin-polarised): 51 s on 16 vCPUs (Intel Xeon).", "Together these used 59 vCPU-minutes."]}}